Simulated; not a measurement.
{"formula": "Cs2CaZnBi2", "space_group": "Ibam", "property": "relaxed structure and formation energy", "method": {"name": "r²SCAN+rVV10", "program": "our DFT code"}, "notes": ["A learned potential took the relaxation's first steps, and DFT finished it. No distortion of lower symmetry was looked for, except any that an order of spins or orbitals brings, so the crystal may be unstable against one.", "The values with spin–orbit coupling rest on a further run, with no atom moved. All the others leave it out. In our tests on six compounds, our DFT code and VASP differed by 0.01 eV per atom on average in the coupling's effect on the formation energy.", "The hull is built from a list of measured and predicted phases of these elements, in the same method. Most of those were relaxed by a learned potential and then loosely by DFT, which in a few left the potential's cell as it was.", "Without spin–orbit coupling, which lowers free atoms of Tl, Pb, Bi and Po, the cohesive energy is too high.", "The formation energy is relative to bcc Cs, fcc Ca, hcp Zn and rhombohedral Bi.", "Our list of phases has no other structure of this formula, so none was compared.", "Its two gaps alone don't show whether spin–orbit coupling has inverted the bands.", "Without spin–orbit coupling, the gap in r²SCAN+rVV10 of a compound of Pb, Bi or Po can be far wider than the real one, as it is in PbTe and Bi₂Te₃.", "With spin–orbit coupling a gap in r²SCAN+rVV10 is usually too narrow, unless the bands are inverted, so it needn't be nearer the real one than the gap without."], "values": {"formation_energy_eV_per_atom": -0.627, "energy_above_hull_meV_per_atom": 28, "cohesive_energy_eV_per_atom": 2.38, "band_gap_eV": 0.99, "gap_is_direct": false, "least_direct_gap_eV": 1.12, "density_g_per_cm3": 5.57, "volume_Å3_per_atom": 39.18, "magnetic_order": "none", "formation_energy_with_spin_orbit_eV_per_atom": -0.611, "band_gap_with_spin_orbit_eV": 0.57, "least_direct_gap_with_spin_orbit_eV": 0.68, "dimensions_of_bonding": 3, "is_polar": false, "nearest_neighbours_Å": {"Zn–Bi": 2.9, "Ca–Bi": 3.17, "Cs–Bi": 3.7}, "neighbours": {"Cs": "5 Bi at 3.70 to 4.19 Å, 2 Zn at 4.01 Å, 2 Ca at 4.04 Å and 4 Cs (2 at 4.45 and 2 at 4.51 Å) [1 more Bi at 4.64 Å]", "Ca": "4 Bi at 3.17 Å, 2 Zn at 3.64 Å, 2 Ca at 3.71 Å and 4 Cs at 4.04 Å", "Zn": "4 Bi at 2.90 Å, 2 Ca at 3.64 Å, 2 Zn at 3.71 Å and 4 Cs at 4.01 Å", "Bi": "2 Zn at 2.90 Å, 2 Ca at 3.17 Å and 5 Cs at 3.70 to 4.19 Å [1 more Cs at 4.64 Å]"}, "lowest_mixture_of_other_formulas": [{"formula": "CsCaBi", "space_group": "P4/nmm", "share_of_atoms": 0.461, "formation_energy_eV_per_atom": -0.924, "structure_is_by_analogy": true}, {"formula": "CsBi", "space_group": "P2_1/c", "share_of_atoms": 0.359, "formation_energy_eV_per_atom": -0.541, "structure_is_from": "the Materials Project"}, {"formula": "Ca4Zn51", "space_group": "R-3", "share_of_atoms": 0.18, "formation_energy_eV_per_atom": -0.193, "structure_is_from": "the Materials Project"}], "energy_above_that_mixture_meV_per_atom": 28}, "structure": {"cell": {"a": 7.285, "b": 17.414, "c": 7.413}, "sites": [["Cs", "8j", 0.2444, 0.3235, 0], ["Ca", "4a", 0, 0, 0.25], ["Zn", "4b", 0.5, 0, 0.25], ["Bi", "8j", 0.2196, 0.5895, 0]], "relaxed_in": "r²SCAN+rVV10", "before_relaxation": {"source": "a calculated one from the Alexandria database", "space_group": "Ibam", "cell": {"a": 7.402, "b": 17.901, "c": 7.563}, "sites": [["Cs", "8j", 0.2411, 0.3264, 0], ["Ca", "4a", 0, 0, 0.25], ["Zn", "4b", 0.5, 0, 0.25], ["Bi", "8j", 0.2215, 0.5887, 0]]}}, "notes_on_the_results": {"notes": ["No moments survive from a start with parallel spins.", "The band gap is indirect, from a point near k = (0.45, 0, 0.09) to Γ. The least direct gap lies at Γ. Here k is in the reciprocal axes of the conventional cell."], "on_the_method": {"known_error": "On compounds with a large volume per atom in our tests, it missed measured formation enthalpies by 0.06 eV per atom and volumes by 1.7% on average. Its competing phases and elements may have used any of our builds. Put on one zero, their energies agreed within 0.13 meV per atom in nine of ten, but about one magnetic run in fifty ended in another state."}}, "run_times": {"relaxation_and_ground_state": ["The learned potential PET-MAD, first guess at the structure, which DFT may not use (12 atoms): 12 s on 4 vCPUs (AMD EPYC).", "Our DFT code, r²SCAN+rVV10 single point, 2 runs (12 atoms): 14 s (16 k-points) and 27 s (24 k-points, spin-polarised) on 4 vCPUs (Intel Xeon).", "Our DFT code, r²SCAN+rVV10 relaxation, 2 runs (12 atoms): 7 s (36 k-points, 6 steps) and 8 s (75 k-points, 2 steps) on 16 vCPUs.", "Our DFT code, r²SCAN+rVV10 single point with band energies (12 atoms, 24 k-points, bands at 45 k-points): 20 s on 16 vCPUs (Intel Xeon).", "Our DFT code, r²SCAN+rVV10 single point with band energies, 2 runs (12 atoms, 24 k-points): 20 s (bands at 13 k-points) and 25 s (bands at 16 k-points) on 4 vCPUs (Intel Xeon).", "Our DFT code, r²SCAN+rVV10+SOC single point with band energies, 2 runs (12 atoms, 16 k-points): 17 s (bands at 9 k-points) and 37 s (with a search for the band edges over many further k-points) on 16 vCPUs (Intel Xeon).", "Together these used 30 vCPU-minutes."]}}